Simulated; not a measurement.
{"material": "amorphous La₅₃Hf₄₇ oxide", "nominal_atomic_percent": {"Hf": 17.18, "La": 19.38, "O": 63.44}, "how_its_cells_were_made": "The learned potential PET-MAD-S 1.6 cooled 6 melts of about 101 atoms (starting temperature 4200 to 4500 K) at 92 to 99 K/ps, with its pressure corrected to DFT's, to 45% of their starting temperature, and then to 300 K in a few ps. VASP, in r²SCAN+rVV10 without spin, then relaxed each glass's atoms and volume at 0 K. Springs kept the hot anions from pairing. So fast a quench leaves more disorder than a real glass has, and the composition may really crystallise or unmix.", "cells": 6, "density": {"method": "The volume that VASP's r²SCAN+rVV10 gave after the learned potential's quench.", "known_error": "It was 4% from the measured density (root mean square) in 45 oxide glasses and dense films.", "g_per_cm3": 7.44}, "thermal_conductivity": {"method": "Calculated by the harmonic theory of Allen and Feldman, in r²SCAN+rVV10 without spin, by our plane-wave PAW DFT code. That relaxed each cell's atoms again at its volume, to 0.003 eV/Å, and found its force constants by perturbation theory, at 500 eV and Γ. They were interpolated to 4×4×4 wavevectors, with the long-ranged forces of the Born charges. A mode's diffusivity sums its couplings to the others by the heat flux, and we gave that sum's delta function a Gaussian's standard deviation of 0.87 to 0.97 meV, which is four spacings of the lower half of the modes. The modes have Bose–Einstein statistics, and the structure is frozen at every temperature. Anharmonicity, the long free paths of sound waves, any electrons' heat and a film's interfaces are left out.", "known_error": "It usually reads low, and it failed its check on films. For about 55 bulk oxide glasses at room temperature, it gave a median 0.8 of the measured value, and 0.65 to 1.1 for eight in ten. About a quarter of those were measured as diffusivities, which we multiplied by our own heat capacities. For 19 oxide and nitride films the median was 0.8 too, but that range was 0.5 to 1.6, and it predicted the changes between one laboratory's films no better than assuming none. In–Zn and In–Ga–Zn oxides read 0.45 to 0.75, and no oxide of Hf or Zr could be checked. Other temperatures are nearly unchecked, and the cold values can be much lower still, as Si₃N₄'s was at 100 K.", "numerical_tests": "In tests on three to fourteen oxide cells each, other k-points, a higher cutoff or HSE06 moved the value at 300 K by under 2%. Twice the atoms moved Al₂O₃'s by 2%, and SiO₂'s by −1 ± 8%. VASP's force constants, with our own sum, agreed within 3% in two cells.", "cautions": ["Some of these results are doubtful; see the notes after them."], "at_300_k_w_per_m_k": 0.72, "its_standard_error_over_the_cells": 0.01, "by_cell_at_300_k_w_per_m_k": {"1": 0.7, "2": 0.668, "3": 0.724, "4": 0.735, "5": 0.733, "6": 0.759}, "thermal_diffusivity_at_300_k_mm2_per_s": 0.325, "by_temperature_w_per_m_k": {"100 K": 0.397, "150 K": 0.526, "200 K": 0.616, "250 K": 0.678, "300 K": 0.72, "400 K": 0.771, "500 K": 0.798, "600 K": 0.814}, "notes_on_the_results": {"cautions": ["In cell 5, the Bragg reflections are near or over our limit for a glass, so there may be some crystalline order.", "In cells 2 and 4, some interpolated modes away from Γ are imaginary, and are left out."]}}, "minimum_thermal_conductivity": {"method": "Cahill and Pohl's formula, for comparison, with the speeds of sound from Voigt's averages of VASP's r²SCAN+rVV10 elastic constants. For those a learned potential proposed how the ions follow a strain.", "known_error": "For about 75 oxides and nitrides, the value at 300 K was a median 1.0 times the measured one, and 0.7 to 1.6 for eight in ten. Such cells' Young's moduli average about a fifth under the measured ones, so the speeds are probably a tenth low.", "longitudinal_and_transverse_speeds_km_per_s": [4.38, 2.24], "at_300_k_w_per_m_k": 0.75, "at_high_temperature_w_per_m_k": 0.81}, "thermodynamics": {"method": "Our harmonic sums over the same r²SCAN+rVV10 modes of our DFT code, at constant volume.", "known_error": "They weren't checked against measurements. They leave out anharmonicity, expansion, the glass transition and the configurational entropy.", "heat_capacity_j_per_g_k": {"100 K": 0.143, "150 K": 0.203, "200 K": 0.246, "250 K": 0.277, "300 K": 0.298, "400 K": 0.324, "500 K": 0.338, "600 K": 0.347}, "vibrational_entropy_at_300_k_j_per_k_and_mole_of_atoms": 23.8, "zero_point_energy_mev_per_atom": 57.4}, "vibrations": {"method": "Our sums over the same harmonic r²SCAN+rVV10 modes and Allen–Feldman diffusivities of our DFT code, with the cells pooled. A participation ratio is 1 where all atoms share a mode's energy equally.", "known_error": "They weren't checked against measurements. In four cells of various glasses, VASP's wavenumbers agreed within about 5 cm⁻¹ (root mean square). So small a cell describes the lowest band poorly, and overstates a localised mode's participation ratio.", "columns": ["per cent of the modes", "their mean diffusivity in mm²/s", "per cent of the conductivity at 300 K", "their mean participation ratio at Γ", "per cent of the infrared intensity at Γ, by the Born charges of every cell"], "by_wavenumber_per_cm": {"0 to 50": [3.0, 0.688, 7.9, 0.2, 0.3], "50 to 100": [11.0, 0.45, 18.7, 0.27, 1.4], "100 to 150": [12.1, 0.376, 16.8, 0.29, 3.0], "150 to 200": [10.5, 0.291, 11.0, 0.35, 6.3], "200 to 250": [8.5, 0.22, 6.5, 0.35, 9.1], "250 to 300": [7.9, 0.247, 6.4, 0.32, 18.7], "300 to 350": [8.0, 0.292, 7.3, 0.33, 19.4], "350 to 400": [7.3, 0.306, 6.5, 0.32, 12.9], "400 to 450": [6.6, 0.297, 5.3, 0.29, 7.3], "450 to 500": [6.3, 0.279, 4.4, 0.27, 6.8], "500 to 550": [5.8, 0.289, 3.9, 0.27, 6.4], "550 to 600": [4.4, 0.296, 2.7, 0.26, 4.1], "600 to 650": [2.7, 0.298, 1.5, 0.22, 1.7], "650 to 700": [2.9, 0.143, 0.7, 0.16, 1.1], "700 to 750": [2.0, 0.071, 0.2, 0.1, 0.9], "750 to 800": [0.8, 0.042, 0.0, 0.06, 0.5], "800 to 850": [0.2, 0.008, 0.0, 0.03, 0.1]}}, "dielectric_response": {"method": "Perturbation theory in r²SCAN+rVV10 by our DFT code, on a shifted 2×2×2 mesh, with the ions' part from the harmonic modes at Γ. One soft mode can dominate that part in a cell, so these are medians over every cell.", "known_error": "These weren't themselves checked against measurements. In 356 oxide cells both constants were a median 2% above those of a method in VASP, whose static constant erred by about 25% against measured oxides. That one was 1.6 to 1.8 times too high for five of nine films with much La or Zr, and only 0.4 to 0.6 of the four highest measured constants, those of Nb₂O₅, SrTa₂O₆, LaLuO₃ and a bismuth borate.", "electronic_dielectric_constant": 4.17, "static_dielectric_constant": 22.3, "mean_born_charges_e": {"Hf": 4.75, "La": 4.16, "O": -2.56}}, "run_times": ["r²SCAN+rVV10 relaxation, perturbation theory with a field and Allen–Feldman sums in our DFT code, 6 runs (96 to 104 atoms): 753 to 1,062 s each on 16 vCPUs (AMD EPYC)."]}